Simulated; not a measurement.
{"formula": "CsNa2NpO5", "space_group": "Immm", "property": "refractive index and optical absorption", "method": {"name": "r²SCAN with spin–orbit coupling, by independent particles, with the shift that would give HSE06's gap without the coupling, and without excitons, local fields or phonons", "program": "dft", "known_error": "In our tests it missed 15 measured gaps of compounds of Tl, Pb or Bi by 0.4 eV on average, mostly too low, and eight refractive indices were 4% too high."}, "notes": ["Each transition is smeared by 0.1 eV, which limits how well an onset is placed.", "The remaining notes are on the crystal's structure and ground state.", "Where empty 5f levels set the gap, that in r²SCAN can be far narrower than a hybrid functional's, and we haven't tested it against measurement.", "With spin–orbit coupling a gap in r²SCAN is usually too narrow, so it needn't be nearer the real one than the gap without."], "caution": "Some of these results are doubtful; see the notes after them.", "values": {"refractive_index_at_long_wavelengths": 1.9, "electronic_permittivity": 3.6, "refractive_index_at_589_nm": 1.96, "refractive_index_at_589_nm_by_polarisation": {"along a": 1.95, "along b": 1.97, "along c": 1.97}, "birefringence_at_long_wavelengths": 0.042, "birefringence_at_589_nm": 0.018, "abbe_number": null, "onset_of_direct_absorption_at_1_per_μm_eV": 2.88, "onset_above_band_gap_eV": 0.27, "onset_of_direct_absorption_at_10_per_μm_eV": 4.13, "direct_absorption_at_589_nm_per_μm": 0, "efficiency_of_an_ideal_solar_cell_0.5_μm_thick_by_direct_absorption_percent": 5.5}, "structure": {"cell": {"a": 4.429, "b": 6.319, "c": 10.522}, "sites": [["Cs", "2a", 0, 0, 0], ["Na", "4j", 0.5, 0, 0.2731], ["Np", "2c", 0.5, 0.5, 0], ["O", "2d", 0.5, 0, 0.5], ["O", "8l", 0, 0.2118, 0.3676]], "relaxed_in": "r²SCAN", "starting_structure": "a calculated one from the Alexandria database"}, "ground_state": {"method": "r²SCAN", "program": "dft", "energy_above_hull_meV_per_atom": 30, "magnetic_order": "none"}, "notes_on_the_results": {"notes": ["Every transition is moved up by 1.76 eV, which without the coupling would make the least direct gap 3.02 eV, as in HSE06. The coupling narrows r²SCAN's least direct gap by 0.29 eV, to 0.97 eV, which the shift makes 2.73 eV. It narrows r²SCAN's band gap by 0.34 eV, and the same change turns the 2.96 eV in HSE06 into 2.61 eV.", "Some polarisation reaches 1 per μm at 2.84 eV, and at 3.35 eV all of them do, a spread of 0.51 eV. By axis, it is first reached at 2.84 eV along a, 2.92 eV along b and 3.35 eV along c.", "Up to 10 eV, the mean ε₂, smoothed by 0.1 eV, has 6 peaks, of which the lowest in energy and the most prominent are 0.56 at 3.7 eV, 2.5 at 4.3 eV, 2.6 at 4.9 eV and 4.4 at 8.6 eV.", "The mean index rises by 0.0615 from 656 to 486 nm, for an Abbe number of 15.6, which doesn't count, since the crystal absorbs at or near those wavelengths.", "Sunlight (AM1.5G) offers 4.9 mA/cm² above the band gap of 2.61 eV, of which a film 500 nm thick on a mirror, with no reflection at its front, absorbs 2.6 by direct transitions. With only the radiative loss of a perfect absorber with that gap, a film's efficiency would be 5.5%. That is as uncertain as the absorption near the edge.", "Without the coupling, by the same functional and shift, absorption would reach 1 per μm at 3.96 eV, which is 1.00 eV above its band gap of 2.96 eV; the index at 589 nm would be 1.96; the Abbe number would be 19.3; a film's efficiency would be 1.2%.", "With an empty 5f shell, the real absorption can begin far under HSE06's gap. UO₃'s begins about 1 eV under it (Wei et al., Chem. Sci. 16, 6744, 2025), and uranyl salts absorb from 2.5 eV (Skrodzki et al., Sci. Rep. 8, 11629, 2018), though our HSE06 gives UO₂F₂ a gap of 5.0 eV. The shift exceeds the unshifted direct gap with the coupling, so the strength of the absorption near the edge is uncertain. r²SCAN misplaces the f levels of Np, so the transitions from or to them are unreliable.", "HSE06's own gap with the coupling is 2.49 eV, where this spectrum takes 2.61."]}, "run_times": {"this_property": ["r²SCAN single point (9 atoms, 72 k-points): 8 s on 4 vCPUs (Intel Xeon).", "HSE06 single point with band energies (9 atoms, 135 k-points, bands at 8 k-points): 77 s on 16 vCPUs (AMD EPYC).", "r²SCAN+SOC single point with band energies (9 atoms, 72 k-points, with a search for the band edges over many further k-points): 62 s on 16 vCPUs (Intel Xeon).", "r²SCAN+SOC single point with independent-particle optics (9 atoms, 324 k-points, 8,748-point k-mesh for the optics, 86 empty bands): 25 min on 32 vCPUs (Intel Xeon).", "r²SCAN single point with independent-particle optics (9 atoms, 324 k-points, 8,748-point k-mesh for the optics, 43 empty bands): 73 s on 16 vCPUs (AMD EPYC).", "r²SCAN single point with independent-particle optics (9 atoms, 120 k-points, 43 empty bands, k·p interpolation between the k-points): 4.6 min on 4 vCPUs (Intel Xeon).", "Together these used 14 vCPU-hours."]}}